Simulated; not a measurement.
{"formula": "Sr3InGaSn2", "space_group": "Imm2", "property": "orbital make-up of the electronic states", "method": {"name": "r²SCAN, with Löwdin's projections of the states", "program": "our DFT code", "known_error": "In our tests on 61 crystals, our DFT code and VASP agreed within 0.05 eV on a centre and 1 point on a share nine times in ten, but another choice of orbitals often changes a share by 10 to 60% of itself, and typically moves a centre by 0.1 eV, or by 0.3 for an early metal's d and 0.7 for a metal's p."}, "notes": ["Our DFT code projects the states on free atoms' orbitals, made orthogonal by Löwdin's method, and our own script averages over energy, so counts and shares are approximate.", "A shell's centre is the mean energy of the middle 80% of its filled states, over all its element's atoms, and its marks are the means around their 10% and 90% points. Its count includes its share of the bonds, so a formally empty shell has one too.", "Energies are from the Fermi level, and states are counted down to −17 eV. A shell may have gaps between its marks, so its centre is a mean and needn't be a level. Weight in a distant band can pull a mark far out, and the centre too.", "Densities of states are of both spins, and are converged to about 5%, except beside narrow peaks and in dips. Those at the Fermi level are averaged over about 0.1 eV, so beside a steep edge they take in its tail.", "The rest of the states lies in shells that aren't named, such as most elements' outer s, or in no orbital, as between the atoms. Most metals' empty p shells aren't projected on, so their neighbours' counts and shares take in part of that weight.", "The empty d shell of Sr is projected on for the shares, and not for the counts.", "The d shell of Sr is wide enough to take in part of the neighbours' states, so its weight at the Fermi level can be too high.", "These states are calculated without spin–orbit coupling, which would split In 5p and Sn 5p."], "structure": {"cell": {"a": 4.541, "b": 4.974, "c": 20.185}, "sites": [["Sr", "2a", 0, 0, 0], ["Sr", "2a", 0, 0, 0.3644], ["Sr", "2b", 0, 0.5, 0.6776], ["In", "2b", 0, 0.5, 0.2423], ["Ga", "2b", 0, 0.5, 0.114], ["Sn", "2a", 0, 0, 0.539], ["Sn", "2a", 0, 0, 0.8272]], "relaxed_in": "r²SCAN", "starting_structure": "a calculated one from the Open Quantum Materials Database"}, "values": {"filled_shells": {"In 5s": {"electrons_per_atom": 1.2, "centre_eV": -6.1, "lower_mark_eV": -8.6, "upper_mark_eV": -3.1}, "In 5p": {"electrons_per_atom": 2.6, "centre_eV": -2.52, "lower_mark_eV": -7.2, "upper_mark_eV": -0.6}, "Ga 4s": {"electrons_per_atom": 1.2, "centre_eV": -6.73, "lower_mark_eV": -8.9, "upper_mark_eV": -3.4}, "Ga 4p": {"electrons_per_atom": 2.6, "centre_eV": -2.55, "lower_mark_eV": -7.0, "upper_mark_eV": -0.6}, "Sn 5s": {"electrons_per_atom": 1.5, "centre_eV": -7.31, "lower_mark_eV": -8.7, "upper_mark_eV": -4.0}, "Sn 5p": {"electrons_per_atom": 3.6, "centre_eV": -1.91, "lower_mark_eV": -4.5, "upper_mark_eV": -0.8}}, "states_at_the_fermi_level_per_eV_per_atom": 0.28, "mean_states_per_eV_per_atom_in_ranges_from_the_fermi_level": {"−1.5 to 0 eV": 0.53, "−0.3 to 0 eV": 0.28, "0 to 0.3 eV": 0.28, "0 to 1.5 eV": 0.49}, "shares_at_the_fermi_level_percent": {"Sr 4d": 51, "Sn 5p": 17, "Ga 4p": 12, "In 5p": 11, "Ga 4s": 2, "In 5s": 2, "the rest": 4}, "states_at_the_fermi_level_per_eV_per_atom_of_its_element": {"Sr 4d": 0.33, "In 5s": 0.045, "In 5p": 0.21, "Ga 4s": 0.045, "Ga 4p": 0.23, "Sn 5s": 0.003, "Sn 5p": 0.17}}, "ground_state": {"method": "r²SCAN", "program": "our DFT code", "energy_above_hull_meV_per_atom": 21, "magnetic_order": "none"}, "notes_on_the_results": {"notes": ["Within 1.5 eV of the Fermi level the density of states, per eV and atom and averaged over about 0.1 eV, is highest (0.83) at −1.00 eV. It stays above half of that from −2.73 to −0.73 eV, which reaches beyond those 1.5 eV. Within 1.5 eV of the Fermi level it is lowest (0.22) at −0.40 eV."]}, "run_times": {"this_property": ["Our DFT code, r²SCAN single point with density of states, 2 runs (7 atoms, 8×8×8 k-mesh, 15×15×15 k-mesh for the density of states): 67 to 86 s each on 16 vCPUs (AMD EPYC).", "Of these, the runs added for the analysis of the shells (methods run: r²SCAN) used 18 vCPU-minutes.", "Of these, the runs added for the analysis of the Fermi level (methods run: r²SCAN) used 23 vCPU-minutes.", "A calculation may also rest on runs that weren't added for it."]}}